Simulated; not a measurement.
{"series": "Exchange of hydroxide, oxide or water for L, with a charge of 0, to give Sb(V) with 2 × L, at a net charge of −1", "what_changes": "the ligand L", "about": "These values are gathered from the members' own records, and the series may have further members that aren't given here. A pair of members is compared in the methods that have both. The methods disagree on it if two put it in opposite orders, each by more than any stated margin, and it's otherwise too close to tell if one is within that margin. Signs are counted likewise. A percentage is null where the mean size is within the margin. Agreement between methods doesn't show that they're right.", "quantities": [{"quantity": "log₁₀ K of exchange, with 12 outer waters", "methods_and_checks": ["Single points in def2-TZVPD and SMD water, with any CCSD(T) in a local approximation (DLPNO) and near its basis limit, on B3LYP-D4's structures and vibrations of the lowest forms that a learned potential proposed, at 25 °C. Any CCSD(T) has ωB97M-V's outer waters. All methods share their arrangements, which scatter by about 6 kJ/mol a solute, so small differences between members may be chance. We found too few measured constants of this sort to check it. As a rough guide, this is the check of our binding constants. Against 553 binding constants that were measured, or follow from measured constants, ωB97M-V's values with 12 outer waters were 2.5 powers of ten off on average (50% of their mean size), with a mean error of +1.8."], "members": [{"member": "fluoride, as HF", "note": "[SbF(OH)₅]⁻ + HF ⇌ [SbF₂(OH)₄]⁻ + H₂O.", "ωB97M-V": 4.9, "PBE0-D3(BJ)": 4.2, "r²SCAN-D4": 3.9, "CCSD(T)": 4.6}, {"member": "peroxide, as H₂O₂", "note": "[Sb(HO₂)(OH)₅]⁻ + H₂O₂ ⇌ [Sb(HO₂)₂(OH)₄]⁻ + H₂O.", "ωB97M-V": 0.0, "PBE0-D3(BJ)": 1.1, "r²SCAN-D4": 1.0, "CCSD(T)": 0.2}], "agreement": {"margin": 0.5, "all methods": {"on_each_member's_sign": {"agree": 1, "disagree": 0, "too_close_to_tell": 1}, "on_each_pair's_order": {"agree": 1, "disagree": 0}}, "PBE0-D3(BJ) against ωB97M-V": {"on_each_member's_sign": {"agree": 1, "disagree": 0, "too_close_to_tell": 1}, "on_each_pair's_order": {"agree": 1, "disagree": 0}, "mean_difference": 0.2, "mean_absolute_difference_as_percent_of_the_mean_size": 36.7, "mean_absolute_difference_in_changes_between_members_as_percent_of_their_mean_size": 36.7}, "r²SCAN-D4 against ωB97M-V": {"on_each_member's_sign": {"agree": 1, "disagree": 0, "too_close_to_tell": 1}, "on_each_pair's_order": {"agree": 1, "disagree": 0}, "mean_difference": 0.0, "mean_absolute_difference_as_percent_of_the_mean_size": 40.8, "mean_absolute_difference_in_changes_between_members_as_percent_of_their_mean_size": 40.8}, "CCSD(T) against ωB97M-V": {"on_each_member's_sign": {"agree": 1, "disagree": 0, "too_close_to_tell": 1}, "on_each_pair's_order": {"agree": 1, "disagree": 0}, "mean_difference": -0.05, "mean_absolute_difference_as_percent_of_the_mean_size": 10.2, "mean_absolute_difference_in_changes_between_members_as_percent_of_their_mean_size": 10.2}}}, {"quantity": "log₁₀ K of exchange, with no outer waters", "methods_and_checks": ["Single points in def2-TZVPD and SMD water, with any CCSD(T) in a local approximation (DLPNO) and near its basis limit, on B3LYP-D4's structures and vibrations of the lowest forms that a learned potential proposed, at 25 °C. Each species' form was chosen by ωB97M-V, allowing for outer waters, and so needn't be its lowest without them, or in another method. We found too few measured constants of this sort to check it. As a rough guide, this is the check of our binding constants. Against 553 binding constants that were measured, or follow from measured constants, ωB97M-V's values with no outer waters were 9.3 powers of ten off on average (185% of their mean size), with a mean error of +9.3."], "members": [{"member": "fluoride, as HF", "note": "[SbF(OH)₅]⁻ + HF ⇌ [SbF₂(OH)₄]⁻ + H₂O.", "ωB97M-V": 7.6, "PBE0-D3(BJ)": 7.4, "r²SCAN-D4": 8.1, "LC-ωPBE-D3(BJ)": 7.9, "CCSD(T)": 7.4}, {"member": "peroxide, as H₂O₂", "note": "[Sb(HO₂)(OH)₅]⁻ + H₂O₂ ⇌ [Sb(HO₂)₂(OH)₄]⁻ + H₂O.", "ωB97M-V": -1.0, "PBE0-D3(BJ)": -0.6, "r²SCAN-D4": 0.3, "LC-ωPBE-D3(BJ)": -1.3, "CCSD(T)": -0.9}], "agreement": {"margin": 0.5, "all methods": {"on_each_member's_sign": {"agree": 1, "disagree": 0, "too_close_to_tell": 1}, "on_each_pair's_order": {"agree": 1, "disagree": 0}}, "PBE0-D3(BJ) against ωB97M-V": {"on_each_member's_sign": {"agree": 2, "disagree": 0}, "on_each_pair's_order": {"agree": 1, "disagree": 0}, "mean_difference": 0.1, "mean_absolute_difference_as_percent_of_the_mean_size": 7.0, "mean_absolute_difference_in_changes_between_members_as_percent_of_their_mean_size": 7.0}, "r²SCAN-D4 against ωB97M-V": {"on_each_member's_sign": {"agree": 1, "disagree": 0, "too_close_to_tell": 1}, "on_each_pair's_order": {"agree": 1, "disagree": 0}, "mean_difference": 0.9, "mean_absolute_difference_as_percent_of_the_mean_size": 20.9, "mean_absolute_difference_in_changes_between_members_as_percent_of_their_mean_size": 9.3}, "LC-ωPBE-D3(BJ) against ωB97M-V": {"on_each_member's_sign": {"agree": 2, "disagree": 0}, "on_each_pair's_order": {"agree": 1, "disagree": 0}, "mean_difference": 0.0, "mean_absolute_difference_as_percent_of_the_mean_size": 7.0, "mean_absolute_difference_in_changes_between_members_as_percent_of_their_mean_size": 7.0}, "CCSD(T) against ωB97M-V": {"on_each_member's_sign": {"agree": 2, "disagree": 0}, "on_each_pair's_order": {"agree": 1, "disagree": 0}, "mean_difference": -0.05, "mean_absolute_difference_as_percent_of_the_mean_size": 3.5, "mean_absolute_difference_in_changes_between_members_as_percent_of_their_mean_size": 3.5}}}, {"quantity": "the product's shortest bond from the centre to that ligand, in Å", "methods_and_checks": ["B3LYP-D4 in C-PCM water, with no outer waters. Each species' form was chosen by ωB97M-V, allowing for outer waters, and so needn't be its lowest without them, or in another method."], "members": [{"member": "fluoride, as HF", "note": "In [SbF₂(OH)₄]⁻.", "B3LYP-D4": 1.981}, {"member": "peroxide, as H₂O₂", "note": "In [Sb(HO₂)₂(OH)₄]⁻.", "B3LYP-D4": 2.086}]}]}